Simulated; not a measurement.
{"formula": "Rh2MnSn", "space_group": "I4/mmm", "property": "relaxed structure and ground state", "method": {"name": "LDA", "program": "dft", "in_general": "The crystal is relaxed with density functional theory in a plane-wave PAW code, using LDA, the local density approximation, with spin. DFT starts from a learned potential's guess (PET-MAD or PET-OMat) where that lies near the starting structure, and from the starting structure too where the guess goes far. A few collinear magnetic orders are tried wherever a moment survives, and the relaxation keeps the starting symmetry unless such an order lowers it. All this is at 0 K, for perfectly ordered crystals, without zero-point energy, spin–orbit coupling, a Hubbard U or long-range dispersion forces.", "caveats": ["Its PAW files were made for PBE, and in tests two programs' LDA formation energies typically differed by 0.01 eV per atom, and by 0.02 in oxides."]}, "structure": {"cell": {"a": 4.086, "c": 6.907}, "sites": [["Rh", "4d", 0, 0.5, 0.25], ["Mn", "2a", 0, 0, 0], ["Sn", "2b", 0, 0, 0.5]], "relaxed_in": "LDA", "starting_structure": "a measured one from the Crystallography Open Database", "before_relaxation": {"space_group": "Fm-3m", "cell": {"a": 6.242}, "sites": [["Rh", "8c", 0.25, 0.25, 0.25], ["Mn", "4a", 0, 0, 0], ["Sn", "4b", 0.5, 0.5, 0.5]]}}, "values": {"volume_Å3_per_atom": 14.41, "density_g_per_cm3": 10.93, "formation_energy_eV_per_atom": -0.301, "band_gap_eV": 0.0, "magnetic_order": "antiferromagnetic", "net_spin_moment_μB_per_formula_unit": 0.0, "largest_atomic_spin_moment_μB": 3.48}, "measured": ["The calculation began from the structure of COD 1539535 (Suits, Solid State Communications 18, 423, 1976)."], "notes_on_the_results": {"notes": ["Relaxed Rh₂MnSn: space group I4/mmm, 4 atoms in the primitive cell, 14.41 Å³ per atom, 10.93 g/cm³", "The crystal began in space group Fm-3m with 4 atoms in the primitive cell, and lost some of that symmetry.", "Neighbours: Rh has 4 Mn at 2.67 Å, 4 Sn at 2.67 Å and 4 Rh at 2.89 Å [cuboctahedron]. Mn has 8 Rh at 2.67 Å and 4 Sn at 2.89 Å [cuboctahedron]. Sn has 8 Rh at 2.67 Å and 4 Mn at 2.89 Å [cuboctahedron].", "Formation energy: −0.301 eV per atom, from fcc Rh (space group Fm-3m), α-Mn (space group I-43m) and white Sn (space group I4_1/amd; LDA puts this form 18 meV per atom lower than grey Sn).", "Magnetism: antiferromagnetic, with no net moment. Spins are parallel out to 4.09 Å, and opposed in all of the Mn–Mn pairs at 4.50 Å and in none at 5.78 Å. The spins form alternating (001) layers, 3.5 Å apart. In the usual cubic axes of the undistorted crystal, they are (100) layers. The moments within atomic spheres, whose radii are about 0.4 of each atom's shortest bond and so grow with it, are Mn ±3.48 μB.", "This is the lowest state found from six collinear starts. On the structure to which parallel spins first relaxed, rougher runs with fewer k-points give the states these energies in meV per Mn, by the share of Mn–Mn pairs that are opposed: parallel, 0; 1/4 at 4.35 Å and half at 6.15 Å, +31; 2/3 at 4.35 Å and 1/3 at 6.15 Å, +48; this order (2/3 at 4.35 Å and none at 6.15 Å), +49. With each relaxed and with the full k-points, this state lies 65 meV per Mn below parallel spins. The list leaves out further states, from +59 up.", "This order ends lower than in the list, after a relaxation that strains the crystal by up to 11.6%.", "Parallel spins gain 44 meV per Mn by a distortion that changes the crystal's symmetry, to which an opposed order led, and the comparison allows for that.", "Band gap (LDA): none, so it is a metal. Its electrons could fill whole bands, but these overlap the next by at least 0.93 eV. The density of states at the Fermi level, averaged over about 0.1 eV, is 0.23 per eV per atom."]}, "run_times": {"this_calculation": ["LDA single point, 9 runs (spin-polarised): from 4 s (4 atoms, 6×6×6 k-mesh) to 24 s (8 atoms, 720 k-points) on 4 vCPUs (Intel Xeon), summing to 95 s.", "LDA relaxation, 5 runs (spin-polarised): from 7 s (4 atoms, 9×9×9 k-mesh, 4 steps) to 31 s (8 atoms, 360 k-points, 8 steps) on 4 vCPUs (Intel Xeon), summing to 1.7 min.", "LDA relaxation (8 atoms, 720 k-points, spin-polarised, 5 steps): 8 s on 16 vCPUs (AMD EPYC).", "LDA single point (4 atoms, 8×8×8 k-mesh, spin-polarised, light settings): 4 s on 4 vCPUs (Intel Xeon).", "LDA single point with band energies (8 atoms, 720 k-points, bands at 175 k-points, spin-polarised): 9 s on 16 vCPUs (AMD EPYC).", "Together these used 18 vCPU-minutes."]}}